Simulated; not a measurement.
{"formula": "K2SO3", "space_group": "P-3m1", "property": "lattice thermal conductivity", "of": {"temperature_K": 600}, "method": {"name": "the phonons' Boltzmann equation with three-phonon, four-phonon and isotope scattering, and wave-like tunnelling between branches, on forces from r²SCAN", "program": "The DFT code, phono3py 4.13 and FourPhonon 1.3, with our own scripts for the force constants", "known_error": "In our tests near 300 K, some in PBEsol, crystals that were too anharmonic for this method or had imaginary modes came out at 0.3 to 4 times the measured value."}, "notes": ["The crystal is taken as perfectly ordered, and any mixing of its elements on one kind of site, as in a solid solution, would usually lower the conductivity, and greatly if their masses differ widely.", "Wavevectors q are in the reciprocal axes of the conventional cell.", "The remaining notes are on the crystal's structure and ground state.", "The gap in r²SCAN is typically 20 to 30% too narrow, by our tests."], "caution": "Some of these results are doubtful; see the notes after them.", "values": {"conductivity_W_per_m_K": null}, "structure": {"cell": {"a": 5.945, "c": 6.953}, "sites": [["K", "1a", 0, 0, 0], ["K", "1b", 0, 0, 0.5], ["K", "2d", "1/3", "2/3", 0.1724], ["S", "2d", "1/3", "2/3", 0.6795], ["O", "6i", 0.1973, 0.8027, 0.7682]], "relaxed_in": "r²SCAN", "starting_structure": "a calculated one from the Materials Project"}, "ground_state": {"method": "r²SCAN", "program": "dft", "energy_above_hull_meV_per_atom": 86, "magnetic_order": "none"}, "notes_on_the_results": {"notes": ["The conductivity isn't settled, since at 600 K the calculated widths of its phonons are on average 74.6% of their frequencies, counting none as over 100%, and we trust this perturbation theory only up to 8%. Without four-phonon scattering, whose calculated rates are unsure once they are so high, the mean width would be 25.5%. The fitted force constants give no imaginary phonon.", "The solution itself came to 0.99 W/(m K), as a mean over directions. That and the figures below may be far off, and count as no values. In our tests, crystals that were too anharmonic mostly came out at 0.4 to 0.9 times their measured conductivities, but CuI at 4 times. The force constants were fitted to the forces in 90 randomly displaced supercells, with Born charges found by perturbation theory with r²SCAN.", "By direction, the solution came to 1.27 W/(m K) in the plane of a and b, and 0.42 along c.", "The heat capacity is 2.14 MJ/(m³ K). In displacements as large as classical thermal motion's, the cubic forces are 26% of the harmonic ones. The strongest bonds set that figure, which says little of a loosely held atom. Over all the modes, most of which carry little heat, the phonons' widths are on average 74.6% of their frequencies, and would be 25.5% without four-phonon scattering. Four-phonon collisions make 76% of the scattering of those that carry the heat.", "Half of the heat is carried by phonons below 93 cm⁻¹, and nine tenths below 227, in a spectrum that reaches 1022 and whose widest gap runs from 626 to 945. Half is carried by free paths of over 0.13 nm, in modes that hold 1.4% of the heat capacity. Half is carried by phonons that are faster than 1.8 km/s, and half by those that live longer than 0.10 ps. These medians follow whichever modes still carry the heat, so more scattering can raise them. Those figures are of the mean over directions. In the worst one, half of the heat is carried by modes that hold 1.7% of the heat capacity, and the carriers' velocities have a median component that way of 1.1 km/s, and their lifetimes a median of 0.06 ps. In the best, those are 0.49%, 1.6 km/s and 0.12 ps.", "By frequency, in steps of 100 cm⁻¹ from zero, the shares of the heat are 53, 26, 13, 0, 3, 0 and 2%, with 3% above 700. By branch, counted from the lowest at each wavevector, the first 6 carry 6, 5, 1, 30, 2 and 1%, and the other 30 together 56%.", "These are the 8 modes with the largest shares of the heat on this mesh of 729 wavevectors, each with its number of equivalent wavevectors, its frequency, speed and lifetime, and their joint share: branch 4 at q = (1/9, 0, 0), ×6, 36 cm⁻¹, 4.9 km/s, 0.49 ps, 21.1%; branch 4 at q = (1/9, 0, 1/9), ×6, 41 cm⁻¹, 4.6 km/s, 0.15 ps, 4.6%; branch 4 at q = (0, 1/9, 1/9), ×6, 38 cm⁻¹, 4.3 km/s, 0.13 ps, 3.3%; branch 1 at q = (0, 1/9, 1/9), ×6, 21 cm⁻¹, 2.4 km/s, 0.17 ps, 1.4%; branch 1 at q = (1/9, 0, 0), ×6, 13 cm⁻¹, 1.9 km/s, 0.18 ps, 1.1%; branch 1 at q = (1/9, 0, 1/9), ×6, 18 cm⁻¹, 2.2 km/s, 0.13 ps, 0.9%; branch 1 at q = (0, 0, 1/9), ×2, 9 cm⁻¹, 1.7 km/s, 0.71 ps, 0.9%; branch 2 at q = (0, 0, 1/9), ×2, 9 cm⁻¹, 1.7 km/s, 0.71 ps, 0.9%. The modes nearest Γ also stand for the longer waves that the mesh misses, so their shares, and those of the lowest frequencies, depend on the mesh. The four-phonon rates are sampled at random, so the lifetime and share of a mode that is scattered mostly that way can be far off.", "It would be 19% higher without four-phonon scattering, the same with one isotope of each element, and the same by relaxation times. Tunnelling between modes gives 98% of it, or 0.97 W/(m K), which is left out of the shares of the heat above. In grains of 100 nm, whose walls scatter every phonon, it is 0.99 W/(m K), or 100% as much. That includes 0.97 W/(m K) of tunnelling, which was calculated again with the walls' scattering added to the modes' widths. Of the heat in those grains, tunnelling aside, half is carried below 93 cm⁻¹ and nine tenths below 227, and the lowest three branches carry 12%. With tunnelling, the conductivity within such a grain is 1.27 W/(m K) along a, 1.27 along b and 0.42 along c. Tunnelling isn't calculated again for the mean values without four-phonon scattering and with one isotope of each element, but is held at 0.97 W/(m K).", "By the fitted force constants, the lowest optical mode at Γ is 25 cm⁻¹, moving the atoms mostly perpendicular to c, with 100% of its kinetic energy on O; and the lowest mode of the waves that double the cell, at A, is 24 cm⁻¹, moving the atoms mostly perpendicular to c, with 100% of its kinetic energy on O. Under 40 cm⁻¹ the fit can be off by tens of cm⁻¹, and can hide a weak instability. A mode can be low because its atoms are heavy, so these shares needn't show which atom is held most loosely.", "At 600 K its phonons are strongly damped. Heat then also shifts their frequencies, which is left out, and can change the value by a third or more. The widths and the four-phonon share may be too high, and the conductivity too low, since the crystal has stiff bonds, with phonons up to 1022 cm⁻¹, and where such bonds swing, as in a molecular ion, this method can overstate four-phonon scattering.", "In its harmonic spectrum, by frozen waves, a mode at Γ or on the zone's boundary is too soft, beside the calculation's noise, to be sure of its frequency or that it's real."]}, "run_times": {"this_property": ["Drawing of randomly displaced supercells: 2 s on 4 vCPUs (Intel Xeon).", "r²SCAN single point, 93 runs: from 7 s (36 atoms, 2×2×2 k-mesh) to 77 s (60 atoms, 4 k-points) on 4 vCPUs, summing to 30 min.", "r²SCAN single point (60 atoms, 2×2×2 k-mesh): 10 s on 16 vCPUs (AMD EPYC).", "r²SCAN DFPT permittivity and Born charges with their ground state (12 atoms, 4×4×4 k-mesh, further k-points of its own for the field's response): 10 s on 4 vCPUs (AMD EPYC).", "phono3py and FourPhonon, phonon Boltzmann transport with three-phonon scattering and randomly sampled four-phonon processes, after a fit of force constants to given forces (12 atoms, 729 three-phonon q-points): 3.6 min on 16 vCPUs (AMD EPYC).", "Together these used 3.0 vCPU-hours."]}}